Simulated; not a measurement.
{"title": "HF splitting its H–F bond over Ga and AsH, with a second HF as the proton's relay, on GaAs(100)-(2×2), ending in As dimers with one H each", "sort": "an etchant's dissociation", "process": "chemical etching, by neutral molecules or atoms in a vacuum, with no ions, light or solvent", "equation": "*Ga + *AsH + HF(g) + HF(g) → *Ga–F + *AsH–H + HF(g)", "notation": "A star marks an atom that is bound to the rest of the solid, a dot a dangling bond, and (g) one molecule or atom in the gas.", "surface": "GaAs(100)-(2×2), ending in As dimers with one H each.", "molecules": ["HF, hydrogen fluoride"], "series": [{"series": "A molecule parts over two of the surface's atoms (the etchant: HF; the surface: GaAs(100)-(2×2), ending in As dimers with one H each; the atoms to which its halves are drawn: Ga and AsH)", "what_changes": "the proton's relay", "here": "HF"}, {"series": "A molecule parts over two of the surface's atoms (the etchant: HF; the proton's relay: HF; the atoms to which its halves are drawn: a cation and AsH)", "what_changes": "the surface and its site", "here": "GaAs(100)-(2×2), ending in As dimers with one H each; Ga and AsH"}], "method": {"slab": "The slab was cut from the bulk crystal, with 9 atomic layers and a back of As dimers with one H each, which fills its bands. The lowest 4 layers and their H are held. For this record DFT relaxed all but the 36 held atoms of the slab's 80 (Ga₃₂As₄₀H₈), in a periodic cell of 11.30 by 11.30 Å at 90° (1.28 nm²) that is 27.5 Å high.", "dft": "Plane-wave PAW DFT, with a cutoff of 570 eV (around which the plane waves fade out), a 2×2 mesh of k-points shifted from Γ by 0.5 and 0.5 of a step, Gaussian smearing of 0.01 eV and a dipole correction. Each gas is one molecule in a box, at the same cutoff. Structures were converged on r²SCAN+rVV10's own forces, to 0.03 eV/Å unless a doubt says otherwise, by our optimiser, in which a learned potential only chooses the next point. Each energy is then a single point with a search for lower electronic states, magnetic ones included. The values in HSE06-D3(BJ), rev-vdW-DF2, RPBE and ωB97M-V are such single points on r²SCAN+rVV10's structures, and not those methods' own minima or saddles. RPBE has no dispersion term, so can put a state that dispersion binds, as it does a large adsorbed molecule, far too high.", "search": "Paths were searched with the potential PET-MAD (PET-MAD-S 1.6, learned from r²SCAN without spin), with D3(BJ) added. From 2 choices of reacting atoms it relaxed 159 poses with the bonds half made, tried to climb from 12 of them to saddles, and drove the bonds from 16 other starts, and found 18 paths, repeats included. The choices were of these sorts: over two bonded atoms; over two atoms that aren't bonded. 5 of the lowest paths were then tried in DFT. The record gives one that runs downhill from the gas if there is one, and otherwise the lowest, preferring those without side reactions. Each saddle has a negative curvature in DFT, and was followed down on both sides. A lower path, or another reaction altogether, may exist. Any barrier between the gas and the path's start wasn't searched for in DFT. Beside those counts, a second search from 26 new starts, with another learned potential, offered DFT two further paths. The path that is given came from it. The lowest product was also sought by a second search, from new starts.", "zero_point_terms": "They are harmonic, from the vibrations of 12 atoms at and around the reacting bonds, with all the others held.", "warnings": "The optimiser's points go through the program's interface for dynamics, which can warn of a trajectory's energy whenever the search jumps to an unrelated structure. A real change of electronic state at a given structure shows against its single point, and is then listed as a doubt."}, "known_errors": ["This sort of step hasn't been checked against measurements. Where 17 saddles from the same search were set against experiments, mostly for small molecules on silicon and metals, r²SCAN+rVV10's energy from the gas was off by 0.38 eV on average (70% of their mean size), and too low in 16.", "In a random 44 steps with a whole barrier, a harder search from another seed moved that by a mean 0.04 eV (3%), and lowered no highest saddle by over 0.05 eV, but in two it found only a barrier 0.3 or 0.5 eV (5 or 48%) higher. Of eight with a partial or stray path, it lowered one by 1.05 eV (75% of those barriers' mean). Of 11 with no barrier, it gave a saddle in one. ", "Energies are electronic ones, extrapolated to no smearing, with no zero-point, thermal or entropy terms and no spin–orbit coupling. They hold for this slab and coverage, and the slab's size wasn't varied for this case."], "reacting_bonds": {"mechanism_searched": "The molecule's F goes to Ga. Its H goes to AsH. The proton goes by way of a second HF, which takes it and gives up one of its own.", "site_and_mechanism": "over two bonded atoms", "bonds_to_form": ["Ga57–F81", "F83–H82", "As69–H84"], "bonds_to_break": ["F81–H82", "F83–H84"]}, "outcome": "Two saddles were found on the path.", "values": [{"quantity": "barrier", "definition": "The energy of saddle 1 less that of the path's start. It's the path's largest rise from a minimum to a later saddle.", "eV": {"r²SCAN+rVV10": 1.03, "HSE06-D3(BJ)": 1.23, "rev-vdW-DF2": 0.96, "RPBE": 1.15, "ωB97M-V": 1.14}, "agreement": "The slab's 4 methods with dispersion span 0.27 eV, or 26% of r²SCAN+rVV10's value.", "zero_point_term_to_add_eV": {"r²SCAN+rVV10": -0.11}}, {"quantity": "saddle's energy from the gas", "definition": "The energy of saddle 1 less that of the reactants apart. It's negative where the saddle lies below the gas's level.", "eV": {"r²SCAN+rVV10": 0.15, "HSE06-D3(BJ)": 0.45, "rev-vdW-DF2": 0.22, "RPBE": 0.83, "ωB97M-V": 0.37}, "agreement": "The slab's 4 methods with dispersion agree on the sign, and span 0.30 eV, or 200% of r²SCAN+rVV10's value. RPBE, without dispersion, has the same sign as r²SCAN+rVV10.", "zero_point_term_to_add_eV": {"r²SCAN+rVV10": 0.01}}, {"quantity": "reverse barrier", "definition": "The energy of saddle 1 less that of intermediate 2. It's the largest such rise on the way back from the path's end. Each method takes its own largest such value, among the sound states that it calculated, so in RPBE it's from the path's end to saddle 1.", "eV": {"r²SCAN+rVV10": 1.03, "HSE06-D3(BJ)": 0.91, "rev-vdW-DF2": 0.92, "RPBE": 1.08, "ωB97M-V": 1.14}, "agreement": "The slab's 4 methods with dispersion span 0.23 eV, or 22% of r²SCAN+rVV10's value.", "zero_point_term_to_add_eV": {"r²SCAN+rVV10": -0.02}}, {"quantity": "adsorption energy", "definition": "The energy of the path's start less that of the reactants apart. It's negative where the gas binds, before it reacts. Only places near the reacting sites were searched.", "eV": {"HSE06-D3(BJ)": -0.78, "rev-vdW-DF2": -0.75, "RPBE": -0.32, "ωB97M-V": -0.77}, "zero_point_term_to_add_eV": {"r²SCAN+rVV10": 0.12}}, {"quantity": "reaction energy", "definition": "The energy of the products apart less that of the reactants apart. It's negative where the step releases energy. The surface after was relaxed from this path's end, and may not be in its lowest form.", "eV": {"r²SCAN+rVV10": -0.25, "HSE06-D3(BJ)": 0.08, "rev-vdW-DF2": -0.27, "RPBE": -0.09, "ωB97M-V": -0.22}, "agreement": "The slab's 4 methods with dispersion disagree on the sign, and span 0.35 eV, or 140% of r²SCAN+rVV10's value. RPBE, without dispersion, has the same sign as r²SCAN+rVV10.", "zero_point_term_to_add_eV": {"r²SCAN+rVV10": -0.02}}, {"quantity": "reaction energy before anything leaves", "definition": "The energy of the path's end less that of the reactants apart.", "eV": {"r²SCAN+rVV10": -0.74, "HSE06-D3(BJ)": -0.37, "rev-vdW-DF2": -0.71, "RPBE": -0.25, "ωB97M-V": -0.69}, "agreement": "The slab's 4 methods with dispersion agree on the sign, and span 0.37 eV, or 50% of r²SCAN+rVV10's value. RPBE, without dispersion, has the same sign as r²SCAN+rVV10.", "zero_point_term_to_add_eV": {"r²SCAN+rVV10": 0.06}}, {"quantity": "desorption energy of what leaves", "definition": "The energy of the products apart less that of the path's end. It includes the surface's relaxation afterwards, and no barrier to it was searched for.", "eV": {"r²SCAN+rVV10": 0.5, "HSE06-D3(BJ)": 0.45, "rev-vdW-DF2": 0.44, "RPBE": 0.16, "ωB97M-V": 0.47}, "agreement": "The slab's 4 methods with dispersion agree on the sign, and span 0.06 eV, or 12% of r²SCAN+rVV10's value. RPBE, without dispersion, has the same sign as r²SCAN+rVV10.", "zero_point_term_to_add_eV": {"r²SCAN+rVV10": -0.08}}], "rate_constants": {"about": "log₁₀ of rates in s⁻¹ over one saddle at one site, by harmonic transition-state theory. Each takes its method's energies, and r²SCAN+rVV10's quantum vibrations of the atoms that the zero-point terms cover, with those under 50 cm⁻¹ raised to that. The spread is that of the methods with dispersion. It isn't the whole error, since tunnelling, other paths, anharmonic motion and the other atoms' entropy are left out. None is given where a barrier is too low for the theory, or from a molecule that the method binds by under 3kT. They haven't been checked against measurements, and aren't rates of growth or etching.", "tables": [{"of": "From the path's start over saddle 1. The molecule can desorb instead, so this doesn't rank gases by how readily they react.", "rates": [{"celsius": 25, "log10_per_second": {"r²SCAN+rVV10": -3.4, "HSE06-D3(BJ)": -6.9, "rev-vdW-DF2": -2.4, "RPBE": -5.5, "ωB97M-V": -5.4}, "spread_in_decades": 4.5}, {"celsius": 250, "log10_per_second": {"r²SCAN+rVV10": 3.2, "HSE06-D3(BJ)": 1.2, "rev-vdW-DF2": 3.8, "RPBE": 2.1, "ωB97M-V": 2.1}, "spread_in_decades": 2.6}, {"celsius": 600, "log10_per_second": {"r²SCAN+rVV10": 6.8, "HSE06-D3(BJ)": 5.6, "rev-vdW-DF2": 7.2, "RPBE": null, "ωB97M-V": 6.1}, "spread_in_decades": 1.6}]}, {"of": "Backwards from intermediate 2 over saddle 1. The molecule can desorb instead, so this doesn't rank gases by how readily they react.", "rates": [{"celsius": 25, "log10_per_second": {"r²SCAN+rVV10": -4.8, "HSE06-D3(BJ)": -2.7, "rev-vdW-DF2": -2.9, "RPBE": null, "ωB97M-V": -6.6}, "spread_in_decades": 3.9}, {"celsius": 250, "log10_per_second": {"r²SCAN+rVV10": 2.7, "HSE06-D3(BJ)": 3.9, "rev-vdW-DF2": 3.8, "RPBE": null, "ωB97M-V": 1.7}, "spread_in_decades": 2.2}, {"celsius": 600, "log10_per_second": {"r²SCAN+rVV10": 6.8, "HSE06-D3(BJ)": 7.5, "rev-vdW-DF2": 7.4, "RPBE": null, "ωB97M-V": 6.2}, "spread_in_decades": 1.3}]}]}, "notes": ["Where two minima follow each other on the path, the saddle between them wasn't located. They can differ in conformation or in bonding.", "A separate search over sites and conformers found no product of this equation alone that lies more than 0.05 eV below this path's."], "states": {"about": "All of these are r²SCAN+rVV10's, unless a key names another method. An atom's number is its place in the cell, and a bonded neighbour is any atom within about 1.3 times the sum of the covalent radii, which at a saddle can be a mere contact. Energies count from the surface before the step, with any arriving gas far away. An imaginary wavenumber is from DFT's curvature along a direction that the optimiser's model gave, so its size is a lower limit. Stiff vibrations are the harmonic ones above 1300 cm⁻¹, of the atoms around the reacting bonds alone. Bader's charges are left out where their basins were doubtful, and on a slab with covalent bonds between like atoms, where their signs can mislead. Löwdin's are on another scale, and are too positive by the electrons that their orbitals miss, as their mean shows. A slab's gap and edges are those of the whole thin slab at its k-points, surface states and underside included, so they aren't the material's own. Those points omit Γ, so they can overstate even the slab's gap, and serve only to compare states. Where a molecule has no bound empty level, its LUMO is a state of its box. The dipole is the whole cell's, and is positive where its positive end is on top.", "in_order": [{"state": "the surface before the step", "is": "a minimum", "stiff_vibrations_per_cm": [2185], "bonded_neighbours_Å": {"Ga57": "As54 2.43, As70 2.46, As49 2.50, As69 2.51", "As69": "H79 1.51, As66 2.49, Ga57 2.51, Ga64 2.51"}, "loewdin_charges_e": {"Ga57": 0.07, "As69": 0.15, "mean of all atoms": 0.03}, "gap_eV": {"r²SCAN+rVV10": 1.52, "HSE06-D3(BJ)": 1.95}, "band_edges_from_the_vacuum_eV": {"r²SCAN+rVV10": {"highest_filled": -5.05, "lowest_empty": -3.53}, "HSE06-D3(BJ)": {"highest_filled": -5.25, "lowest_empty": -3.29}}, "dipole_e_Å": 0.02}, {"state": "the first arriving gas", "is": "a molecule of HF", "lengths_Å": {"F81–H82": 0.92}, "stiff_vibrations_per_cm": [4095], "bonded_neighbours_Å": {"F81": "H82 0.92", "H82": "F81 0.92"}, "loewdin_charges_e": {"F81": -0.46, "H82": 0.53, "mean of all atoms": 0.04}, "homo_lumo_gap_eV": {"r²SCAN+rVV10": 9.73, "HSE06-D3(BJ)": 10.74}}, {"state": "the second arriving gas", "is": "a molecule of HF", "lengths_Å": {"F83–H84": 0.92}, "stiff_vibrations_per_cm": [4095], "bonded_neighbours_Å": {"F83": "H84 0.92", "H84": "F83 0.92"}, "loewdin_charges_e": {"F83": -0.46, "H84": 0.53, "mean of all atoms": 0.04}, "homo_lumo_gap_eV": {"r²SCAN+rVV10": 9.73, "HSE06-D3(BJ)": 10.74}}, {"state": "the path's start", "is": "a minimum", "lengths_Å": {"Ga57–F81": 5.04, "F83–H82": 1.6, "As69–H84": 3.97, "F81–H82": 0.95, "F83–H84": 0.97}, "stiff_vibrations_per_cm": [2196, 3050, 3537], "bonded_neighbours_Å": {"Ga57": "As54 2.43, As70 2.46, As49 2.50, As69 2.51", "As69": "H79 1.51, As66 2.49, Ga64 2.50, Ga57 2.51", "F81": "H82 0.95", "H82": "F81 0.95", "F83": "H84 0.97", "H84": "F83 0.97"}, "loewdin_charges_e": {"Ga57": 0.07, "As69": 0.17, "F81": -0.47, "H82": 0.48, "F83": -0.44, "H84": 0.42, "mean of all atoms": 0.03}, "gap_eV": {"r²SCAN+rVV10": 1.52, "HSE06-D3(BJ)": 1.95}, "dipole_e_Å": -0.09}, {"state": "saddle 1", "is": "a saddle", "energy_eV": 0.15, "lengths_Å": {"Ga57–F81": 3.2, "F83–H82": 1.6, "As69–H84": 1.76, "F81–H82": 0.95, "F83–H84": 1.16}, "angles_deg": {"H82–F81–Ga57": 96, "F81–H82–F83": 166, "H84–F83–H82": 89, "F83–H84–As69": 155}, "imaginary_wavenumber_per_cm": 314, "stiff_vibrations_per_cm": [2204, 3502], "bonded_neighbours_Å": {"Ga57": "As54 2.43, As70 2.45, As69 2.54, As49 2.55", "As69": "H79 1.51, H84 1.76, As66 2.44, Ga57 2.54", "F81": "H82 0.95", "H82": "F81 0.95", "F83": "H84 1.16, Ga64 2.33", "H84": "F83 1.16, As69 1.76"}, "loewdin_charges_e": {"Ga57": 0.09, "As69": 0.06, "F81": -0.46, "H82": 0.47, "F83": -0.45, "H84": 0.26, "mean of all atoms": 0.03}, "gap_eV": {"r²SCAN+rVV10": 1.52, "HSE06-D3(BJ)": 1.95}, "dipole_e_Å": -0.11, "other_bonds_since_the_reactants": "Ga64–F83 formed, and Ga64–As69 parted"}, {"state": "intermediate 1", "is": "a minimum", "energy_eV": -0.64, "lengths_Å": {"Ga57–F81": 3.02, "F83–H82": 1.5, "As69–H84": 1.51, "F81–H82": 0.96, "F83–H84": 2.57}, "other_bonds_since_the_reactants": "Ga64–F83 formed, and Ga64–As69 parted"}, {"state": "intermediate 2", "is": "a minimum", "lengths_Å": {"Ga57–F81": 1.94, "F83–H82": 1.1, "As69–H84": 1.52, "F81–H82": 1.15, "F83–H84": 2.7}, "stiff_vibrations_per_cm": [1697, 2149, 2160], "bonded_neighbours_Å": {"Ga57": "F81 1.94, As54 2.42, As70 2.42, As49 2.47", "As69": "H84 1.52, H79 1.52, As66 2.46", "F81": "H82 1.15, Ga57 1.94", "H82": "F83 1.10, F81 1.15", "F83": "H82 1.10, Ga64 1.99", "H84": "As69 1.52"}, "loewdin_charges_e": {"Ga57": 0.37, "As69": 0.12, "F81": -0.44, "H82": 0.45, "F83": -0.43, "H84": 0.0, "mean of all atoms": 0.03}, "gap_eV": {"r²SCAN+rVV10": 1.54, "HSE06-D3(BJ)": 1.97}, "dipole_e_Å": -0.08, "other_bonds_since_the_reactants": "Ga64–F83 formed, and Ga57–As69 and Ga64–As69 parted"}, {"state": "saddle 2", "is": "a saddle", "energy_eV": -0.74, "lengths_Å": {"Ga57–F81": 1.88, "F83–H82": 0.97, "As69–H84": 1.52, "F81–H82": 1.46, "F83–H84": 3.09}, "angles_deg": {"H82–F81–Ga57": 135, "F81–H82–F83": 165, "H84–F83–H82": 61, "F83–H84–As69": 118}, "imaginary_wavenumber_per_cm": 36, "stiff_vibrations_per_cm": [2146, 2157, 3155], "bonded_neighbours_Å": {"Ga57": "F81 1.88, As54 2.42, As70 2.46, As49 2.47", "As69": "H84 1.52, H79 1.52, As66 2.46", "F81": "Ga57 1.88", "H82": "F83 0.97", "F83": "H82 0.97", "H84": "As69 1.52"}, "loewdin_charges_e": {"Ga57": 0.41, "As69": 0.13, "F81": -0.49, "H82": 0.47, "F83": -0.47, "H84": 0.0, "mean of all atoms": 0.03}, "gap_eV": {"r²SCAN+rVV10": 1.5, "HSE06-D3(BJ)": 1.94}, "dipole_e_Å": -0.13, "other_bonds_since_the_reactants": "Ga57–As69 and Ga64–As69 parted"}, {"state": "the path's end", "is": "a minimum", "energy_eV": -0.74, "lengths_Å": {"Ga57–F81": 1.9, "F83–H82": 0.96, "As69–H84": 1.52, "F81–H82": 1.5, "F83–H84": 3.41}, "stiff_vibrations_per_cm": [2146, 2158, 3263], "bonded_neighbours_Å": {"Ga57": "F81 1.90, As54 2.42, As49 2.47, As70 2.47", "As69": "H84 1.52, H79 1.52, As66 2.46", "F81": "Ga57 1.90", "H82": "F83 0.96", "F83": "H82 0.96", "H84": "As69 1.52"}, "loewdin_charges_e": {"Ga57": 0.4, "As69": 0.12, "F81": -0.49, "H82": 0.47, "F83": -0.48, "H84": 0.0, "mean of all atoms": 0.03}, "gap_eV": {"r²SCAN+rVV10": 1.5, "HSE06-D3(BJ)": 1.93}, "dipole_e_Å": -0.14, "other_bonds_since_the_reactants": "Ga57–As69 and Ga64–As69 parted"}, {"state": "the surface after the step", "is": "a minimum", "lengths_Å": {"Ga57–F81": 2.04, "As69–H84": 1.52}, "stiff_vibrations_per_cm": [2140, 2157], "bonded_neighbours_Å": {"Ga57": "F81 2.04, As54 2.42, As49 2.47, As70 2.51", "As69": "H84 1.52, H79 1.52, As66 2.46", "F81": "Ga64 2.04, Ga57 2.04", "H84": "As69 1.52"}, "loewdin_charges_e": {"Ga57": 0.37, "As69": 0.11, "F81": -0.47, "H84": 0.0, "mean of all atoms": 0.03}, "gap_eV": {"r²SCAN+rVV10": 1.51, "HSE06-D3(BJ)": 1.95}, "band_edges_from_the_vacuum_eV": {"r²SCAN+rVV10": {"highest_filled": -5.13, "lowest_empty": -3.61}, "HSE06-D3(BJ)": {"highest_filled": -5.33, "lowest_empty": -3.38}}, "dipole_e_Å": -0.04, "other_bonds_since_the_reactants": "Ga64–F81 formed, and Ga57–As69 and Ga64–As69 parted"}, {"state": "the leaving gas", "is": "a molecule of HF", "lengths_Å": {"F83–H82": 0.92}, "stiff_vibrations_per_cm": [4093], "bonded_neighbours_Å": {"H82": "F83 0.92", "F83": "H82 0.92"}, "loewdin_charges_e": {"H82": 0.53, "F83": -0.46, "mean of all atoms": 0.04}, "homo_lumo_gap_eV": {"r²SCAN+rVV10": 9.73, "HSE06-D3(BJ)": 10.74}}]}, "structures": {"about": "Positions in Å of the reacting groups and the atoms that hold them, with the vacuum along +z. The minima and saddles are r²SCAN+rVV10's. The slab is periodic in its plane, so two bonded atoms may be printed a cell apart.", "the path's start": "As49 7.06 4.23 15.91; As54 4.24 7.06 15.48; Ga57 5.61 5.88 17.11; Ga64 2.63 2.87 17.05; As66 1.90 6.56 18.64; As69 3.64 4.82 18.24; As70 6.57 7.56 18.63; H79 3.95 4.46 19.67; F81 4.39 1.56 19.38; H82 3.81 1.74 20.10; F83 2.59 2.08 21.09; H84 1.88 2.03 20.43", "saddle 1": "As49 6.98 4.27 15.96; As54 4.21 7.10 15.51; Ga57 5.52 5.95 17.20; Ga64 2.51 2.48 16.97; As66 1.66 6.89 18.68; As69 3.59 5.39 18.76; As70 6.62 7.60 18.63; H79 4.18 5.89 20.06; F81 6.24 3.61 19.26; H82 5.47 3.09 19.11; F83 3.99 2.57 18.77; H84 3.60 3.64 18.95", "saddle 2": "As49 7.12 4.22 15.86; As54 4.17 7.05 15.56; Ga57 5.68 5.85 17.03; Ga64 2.51 2.60 16.92; As66 1.15 7.30 18.69; As69 2.63 5.89 20.06; As70 6.56 7.51 18.62; H79 1.54 5.73 21.12; F81 4.47 4.67 17.86; H82 4.60 3.41 18.58; F83 4.49 2.50 18.89; H84 2.25 4.56 19.43", "the path's end": "As49 7.12 4.21 15.86; As54 4.17 7.05 15.56; Ga57 5.65 5.82 17.02; Ga64 2.51 2.65 16.88; As66 1.17 7.29 18.69; As69 2.69 5.89 20.02; As70 6.54 7.48 18.62; H79 1.67 5.78 21.14; F81 4.43 4.56 17.76; H82 4.81 3.36 18.57; F83 4.95 2.51 18.98; H84 2.26 4.55 19.45"}, "run_times": ["search for the step's paths with the learned potential PET-MAD and D3(BJ) (84 atoms): 3,056 s on 16 vCPUs (AMD EPYC).", "starts for a second search with the learned potential PET-MAD and D3(BJ) (84 atoms): 307 s on 8 vCPUs (AMD EPYC).", "searches for saddles and their ends with a learned potential, and not DFT (84 atoms): 70 s on one shared H100.", "single points on a second search's paths with the learned potential PET-MAD and D3(BJ) (84 atoms): 82 s on 4 vCPUs (Intel Xeon).", "r²SCAN+rVV10 relaxation, with the learned potential PET-MAD choosing the steps, 11 runs (80 to 84 atoms): 97 to 482 s each on 16 vCPUs (AMD EPYC, Intel Xeon, Intel Xeon 6975P-C).", "r²SCAN+rVV10 single point, with a search for lower electronic states, 17 runs (80 to 84 atoms): 181 to 478 s each on 16 vCPUs (AMD EPYC, Intel Xeon, Intel Xeon 6975P-C).", "r²SCAN+rVV10 relaxation of a molecule in the DFT code, with the learned potential PET-MAD choosing the steps, 2 runs (2 atoms): 11 s each on 8 vCPUs (AMD EPYC).", "r²SCAN+rVV10 single point of a molecule in the DFT code, with a search for lower electronic states, 2 runs (2 atoms): 17 to 26 s each on 8 vCPUs (AMD EPYC).", "r²SCAN+rVV10 search for saddles and their ends in the DFT code, with the learned potential PET-MAD choosing the steps (84 atoms): 2,880 s on 16 vCPUs (AMD EPYC).", "search for the lowest product with the learned potential PET-MAD and D3(BJ), 2 runs (82 to 84 atoms): 187 to 241 s each on 16 vCPUs (AMD EPYC, Intel Xeon).", "first guesses at the step's saddles with the learned potential PET-MAD and D3(BJ) (82 atoms): 229 s on 16 vCPUs (AMD EPYC).", "relaxations with a learned potential, and not DFT (82 atoms): 51 s on one shared H100.", "checks of the proposed structures with the learned potential PET-MAD and D3(BJ) (82 atoms): 23 s on 8 vCPUs (Intel Xeon).", "rev-vdW-DF2 single point of a molecule in the DFT code, with a search for lower electronic states, 2 runs (2 atoms): 9 to 28 s each on 8 vCPUs (AMD EPYC, Intel Xeon).", "RPBE single point of a molecule in the DFT code, with a search for lower electronic states, 2 runs (2 atoms): 6 to 38 s each on 8 vCPUs (AMD EPYC, Intel Xeon).", "HSE06-D3(BJ) single point of a molecule in the DFT code, with a search for lower electronic states, 2 runs (2 atoms): 12 to 67 s each on 8 vCPUs (AMD EPYC, Intel Xeon).", "ωB97M-V single point of a molecule in the DFT code, with a search for lower electronic states, 2 runs (2 atoms): 30 to 89 s each on 8 vCPUs (AMD EPYC, Intel Xeon).", "rev-vdW-DF2 single point, with a search for lower electronic states (80 atoms): 230 s on 16 vCPUs (Intel Xeon).", "RPBE single point, with a search for lower electronic states (80 atoms): 177 s on 16 vCPUs (Intel Xeon).", "HSE06-D3(BJ) single point, with a search for lower electronic states (80 atoms): 1,298 s on 16 vCPUs (Intel Xeon).", "a run of the DFT code that needed more memory, 2 runs (80 to 82 atoms): 1,338 to 4,875 s each on 16 vCPUs (AMD EPYC, Intel Xeon).", "ωB97M-V single point, with a search for lower electronic states (80 atoms): 2,052 s on 32 vCPUs (AMD EPYC).", "rev-vdW-DF2 single points on 6 structures in the DFT code, with a search for lower electronic states (84 atoms): 831 s on 16 vCPUs (Intel Xeon).", "RPBE single points on 6 structures in the DFT code, with a search for lower electronic states (84 atoms): 1,000 s on 16 vCPUs (Intel Xeon).", "HSE06-D3(BJ) single points on 6 structures in the DFT code, with a search for lower electronic states (84 atoms): 7,140 s on 16 vCPUs (AMD EPYC).", "ωB97M-V single points on 6 structures in the DFT code, with a search for lower electronic states (84 atoms): 497 s on one H100.", "r²SCAN+rVV10 force constants by finite differences in the DFT code, 7 runs (80 to 84 atoms): 1,037 to 2,939 s each on 16 vCPUs (AMD EPYC, Intel Xeon, Intel Xeon 6975P-C).", "r²SCAN+rVV10 force constants by finite differences in the DFT code, 2 runs (2 atoms): 25 to 73 s each on 8 vCPUs (AMD EPYC, Intel Xeon)."]}